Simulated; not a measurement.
{"property": "migration barrier, by several methods", "host": "ZnS", "host_structure": "zinc-blende", "defect": "interstitial V", "charge": 2, "unpaired_electrons": 3, "definition": "The highest point of the lowest path that was found on which the guest can travel without end in at least one direction, counted from the defect's lowest form (a form is a relaxed local minimum), at a fixed charge and spin. As for diffusion in equilibrium, the path needn't pass through that form, though a guest that starts there has to get out of it first. The guest may take a host atom's site while that atom stays beside it (within 3.3 Å for the lowest form, unless the path has a lower one, and about 4.7 Å on the way, or 0.3 Å more in the larger cell). It leaves out the energy to form the defect, and any trapping at others. That path is r²SCAN's, for travel in all three dimensions. A rough first look in r²SCAN tried the charges +4, +3, +2, +1 and 0. This one was taken as the lowest of those over part of the gap. It needn't be the stable one at a given Fermi level.", "in_every_method": "The structures are r²SCAN's, in fixed supercells on the host's r²SCAN lattice, and the other methods' values are at those. A method shares the doubts of those that it builds on. There is no zero-point, thermal or spin–orbit term, and the two functionals have no added dispersion term. The number of unpaired electrons is held. A charged cell has a uniform background, and no correction, which would nearly cancel in a barrier.", "check_against_measurements": "Only the two functionals were set against measurements of anything like this defect. The search can miss a lower form or path, which no later method would mend, and a measured barrier can include trapping or be along a harder direction.", "methods": [{"method": "r²SCAN", "program": "dft", "how": "Plane-wave PAW DFT, on the host's r²SCAN lattice, with the supercell fixed and all atoms free. Forms were relaxed from many starts and joined by climbing-image elastic bands, in r²SCAN at 420 eV, in 64 sites with 2×2×2 k-points. The search then went on from its low forms and hops in 216 sites with one mean-value k-point. In all it took 146 relaxations and 85 bands in r²SCAN. r²SCAN's barrier is from single points on the deciding structures, at 520 eV with 2×2×2 k-points. Those runs were made earlier, and aren't among the times below.", "known_error": "It missed 10 loosely measured barriers of interstitials, most in nitrides, by 0.43 eV on average (at worst 1.15 too low).", "doubts": ["Some of these results are doubtful; see the notes after them."], "barrier_eV": 1.64, "notes_on_the_results": {"doubts": ["By the program's test, r²SCAN's top is a crossing of two electronic states, and not a smooth saddle."]}}, {"method": "HSE06", "program": "dft", "how": "r²SCAN's value, plus the change from r²SCAN to HSE06 in self-consistent single points, in 64 sites at 520 eV with 2×2×2 k-points.", "known_error": "With its own structures it did about as well as r²SCAN on those.", "barrier_eV": 1.63}, {"method": "RPA+ on r²SCAN's orbitals", "program": "dft", "how": "r²SCAN's value, plus the change from r²SCAN to exact exchange with random-phase correlation and a local short-range correction, evaluated once on r²SCAN's orbitals. That is for the whole cell of 64 sites at 500 eV, without the cores' correlation, at the one k-point (½, ½, 0).", "known_error": "It wasn't checked on this sort of defect, and was no nearer than r²SCAN to other guests' measured barriers. Another k-point moved its change by up to 0.24 eV in a test with a small gap, and by 0.03 or less in four others.", "barrier_eV": 1.66, "each_run_with_its_scf": ["16.9 minutes on 32 vCPUs, with 23 GiB", "22.2 minutes on 32 vCPUs, with 23 GiB"]}, {"method": "RPA+ on HSE06's orbitals", "program": "dft", "how": "HSE06's value, plus the change from HSE06 to exact exchange with random-phase correlation and a local short-range correction, evaluated once on HSE06's orbitals. That is for the whole cell of 64 sites at 500 eV, without the cores' correlation, at the one k-point (½, ½, 0).", "known_error": "It wasn't checked on this sort of defect, and was no nearer than r²SCAN to other guests' measured barriers. Other k-points moved its change by up to 0.05 eV in five hops in Si and Ge.", "barrier_eV": 1.66, "each_run_with_its_scf": ["25.8 minutes on 32 vCPUs, with 33 GiB", "28.4 minutes on 32 vCPUs, with 33 GiB"]}, {"method": "CCSD(T) embedded in RPA+", "program": "dft", "how": "The value in RPA+ on HSE06's orbitals, plus the change when coupled cluster with singles, doubles and perturbative triples replaces it for a region around the defect, in the same cell and at the same k-point. It keeps about 8 to 11 virtual natural orbitals for each occupied one, with an MP2 correction for more. The rest of the crystal stays in RPA+.", "known_error": "It wasn't checked on this sort of defect, and was no nearer than r²SCAN to other guests' measured barriers. A larger region or more virtual orbitals moved it by up to 0.03 eV in five simple closed-shell hops.", "why_null": "It wasn't run, since a region of whole shells, with all the nearest neighbours of the atoms that change, would have over about 33 occupied orbitals, the limit that was set for these machines' memory.", "barrier_eV": null}], "structures": {"about": "r²SCAN's places in the smaller cell, in Å, of the atoms near the change, at the minimum and then at the saddle, where like atoms are paired by nearness. The saddle needn't lie beside the minimum, so the arrows needn't show a single hop, and an atom's periodic image may be nearer to the guest than the place that is shown.", "unit_cell_ang": [[5.389, 0.0, 0.0], [0.0, 5.389, 0.0], [0.0, 0.0, 5.389]], "supercell_ang": [[0.0, -10.778, 0.0], [-10.778, 0.0, 0.0], [0.0, 0.0, -10.778]], "atoms": ["V 0.00 0.00 0.00 → -0.82 0.83 -0.93", "Zn -1.52 1.52 -1.52 → -1.33 1.32 -3.87", "S -2.79 2.79 -2.79 → -2.68 2.68 -2.66", "S 0.01 0.00 -2.61 → 0.15 -0.15 -2.89", "S 0.00 2.61 0.00 → 0.04 2.78 0.05", "S -2.61 0.00 0.00 → -2.77 -0.04 0.04", "S -2.68 0.00 -5.39 → -2.69 0.03 -5.36", "S 0.00 2.67 -5.39 → -0.03 2.68 -5.36", "S 2.61 0.00 0.00 → 2.69 0.02 0.01", "S 0.00 0.00 2.61 → 0.01 -0.01 2.66", "S 0.00 -2.62 0.00 → -0.02 -2.69 0.01", "Zn 1.52 1.52 1.52 → 1.38 1.39 1.38", "Zn 1.52 -1.52 -1.52 → 1.49 -1.49 -1.24", "Zn -1.52 -1.52 1.52 → -1.39 -1.38 1.38", "Zn -4.08 1.32 -4.08 → -4.19 1.42 -4.00", "Zn -1.32 4.08 -4.08 → -1.42 4.19 -4.00", "Zn 1.37 1.36 -4.04 → 1.57 1.39 -4.15", "Zn -1.36 -1.37 -4.03 → -1.39 -1.58 -4.15", "Zn -1.37 1.36 -6.74 → -1.35 1.35 -6.87"]}, "run_times": ["r²SCAN single point, in the DFT code, 2 runs (65 atoms): 36 to 75 s each on 16 vCPUs (AMD EPYC).", "HSE06 single point, in the DFT code, 2 runs (65 atoms): 201 to 480 s each on 16 vCPUs (AMD EPYC).", "RPA+ single point on r²SCAN's orbitals, in the DFT code, 2 runs (65 atoms): 1,017 to 1,335 s each on 32 vCPUs (AMD EPYC).", "RPA+ single point on HSE06's orbitals, in the DFT code, 2 runs (65 atoms): 1,549 to 1,704 s each on 32 vCPUs (AMD EPYC)."]}